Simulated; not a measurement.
{"formula": "Yb3Ir3Ga8", "space_group": "Immm", "property": "magnetic ground state among collinear orders", "method": {"name": "r²SCAN", "program": "dft", "known_error": "On compounds of Ce, Yb and the actinides in our tests, it told rightly whether a magnet has a net moment or is an antiferromagnet in 29 of 41, and gave moments to 30 of 43 that have no magnetic order. Its competing phases and elements may have used any of our builds. Put on one zero, their energies agreed within 0.13 meV per atom in nine of ten, but about one magnetic run in fifty ended in another state."}, "notes": ["The moments are spins alone, and a site's is that within a sphere whose radius is about 0.4 of its atom's shortest bond.", "A label such as Yb1 counts that element's sites, in the structure's order.", "The values with spin–orbit coupling rest on a further run, with no atom moved and the spins started along c. All the others leave it out.", "r²SCAN binds trivalent Yb too weakly, by about 0.6 eV for each Yb atom beyond its usual error, and divalent YbCl₂ by 0.4, in our tests against measurement. It also puts Yb's filled 4f levels too high, which narrows the gap of a compound of divalent Yb or closes it."], "caution": "Some of these results are doubtful; see the notes after them.", "structure": {"cell": {"a": 4.167, "b": 9.667, "c": 12.393}, "sites": [["Yb", "2a", 0, 0, 0], ["Yb", "4i", 0, 0, 0.3271], ["Ir", "2d", 0.5, 0, 0.5], ["Ir", "4h", 0, 0.2237, 0.5], ["Ga", "8l", 0, 0.2859, 0.1221], ["Ga", "8l", 0, 0.3673, 0.3299]], "relaxed_in": "r²SCAN", "starting_structure": "a calculated one from the Materials Project"}, "values": {"magnetic_order": "ferrimagnetic", "kind_of_order_is_decided_in_this_method": false, "net_moment_μB_per_formula_unit": 0.53, "magnetisation_T": 0.025, "site_moments_μB": {"Yb1": -0.17, "Yb2": 0.32}, "spin_polarisation_at_fermi_level_percent": -42, "with_spin_orbit": {"sizes_of_spin_moments_μB": {"Yb": 0.15}, "net_spin_moment_μB_per_formula_unit": 0.2}, "without_it_on_the_same_k_points": {"sizes_of_spin_moments_μB": {"Yb": {"from": 0.16, "to": 0.3}}, "net_spin_moment_μB_per_formula_unit": 0.47}, "list_of_orders": [{"order": "parallel spins", "energy_meV_per_magnetic_atom": 0}, {"order": "no moments", "energy_meV_per_magnetic_atom": 0.6}, {"order": "spins opposed in none of the Yb2–Yb2 pairs at 4.17 Å, none at 4.29 Å and half at 5.59 Å", "energy_meV_per_magnetic_atom": 1.0}, {"order": "spins opposed in all of the Yb2–Yb2 pairs at 4.17 Å, all at 4.29 Å and half at 5.59 Å", "energy_meV_per_magnetic_atom": 1.1}]}, "ground_state": {"method": "r²SCAN", "program": "dft", "energy_above_hull_meV_per_atom": 77}, "notes_on_the_results": {"notes": ["By their coarse meshes of k-points, the list's energies can be several meV off.", "The polarisation is averaged over about 0.1 eV, and is negative since it favours the minority spin.", "The magnetic order is undecided, since the lowest states are too close to rank with confidence. One of them has opposed spins and no net moment, and the values are for another. Spins are opposed in all of the Yb1–Yb2 pairs at 4.05 Å and in none of the Yb1–Yb1 pairs at 4.17 Å. DFT often gives a metal weak moments that the real one lacks, so this one's may not be real.", "This is the lowest state found from nine collinear starts. The list's distances and energies, per Yb, are from rougher runs with fewer k-points, on the structure relaxed from parallel spins. With the two compared states relaxed and with the full k-points, the best other state whose large spins aren't parallel (spins opposed in none of the pairs at 4.17 Å, none at 4.29 Å and all at 5.59 Å) lies 0.8 meV per Yb higher. The list leaves out further states, from +1.3 up.", "Spin–orbit coupling takes the ground state's density of states at the Fermi level from 0.89 to 1.44 per eV per atom. So large a change may come from a sharp peak, and is then unreliable."]}}